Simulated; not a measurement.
{"title": "Cl* + H* → HCl(g), at neighbouring atoms of two dimers in one row (Si–Cl and Si–H) on Ge(001)-2×1, with its top layer of Si", "sort": "recombinative desorption", "process": "epitaxy on Ge from the vapour, or its doping, pretreatment or contamination", "equation": "Cl* + H* → HCl(g)", "surface": "Ge(001)-2×1, with its top layer of Si: rows of dimers, eight to a cell. It is clean but for the reacting site. The site is neighbouring atoms of two dimers in one row (Si and Si), of which the first bears Cl and the second H. In the equation, * marks a group on the surface.", "series": [{"series": "recombinative desorption, as the top layers change (reaction: Cl* + H* → HCl(g); crystal: Ge; face: (001)-2×1; cover of the other sites: none; site: neighbouring atoms of two dimers in one row)", "what_changes": "the top layers", "here": "with its top layer of Si, at neighbouring atoms of two dimers in one row (Si–Cl and Si–H)"}, {"series": "recombinative desorption, as the reaction changes (crystal: Ge; face: (001)-2×1; cover of the other sites: none; site: neighbouring atoms of two dimers in one row; top layers: with its top layer of Si)", "what_changes": "the reaction", "here": "Cl* + H* → HCl(g), at neighbouring atoms of two dimers in one row (Si–Cl and Si–H)"}, {"series": "recombinative desorption, as the site changes (reaction: Cl* + H* → HCl(g); crystal: Ge; face: (001)-2×1; cover of the other sites: none; top layers: with its top layer of Si)", "what_changes": "the site", "here": "at neighbouring atoms of two dimers in one row (Si–Cl and Si–H)"}, {"series": "recombinative desorption, as the cover of the other sites changes (reaction: Cl* + H* → HCl(g); crystal: Ge; face: (001)-2×1; top layers: with its top layer of Si; at neighbouring atoms of two dimers in one row (Si–Cl and Si–H))", "what_changes": "the cover of the other sites", "here": "none"}], "method": {"slab": "The slab has 7 atomic layers, and was built at the bulk's r²SCAN+rVV10 lattice constants. Its lowest two layers are held, as is the underside's ending of H. The top's reconstruction and cover were chosen, and weren't tested against others. For this record DFT relaxed all but the 64 held atoms of the slab's 146 (Ge₉₆Si₁₆H₃₃Cl), in a periodic cell of 16.00 by 16.00 Å at 90° (2.56 nm²) that is 25 Å high.", "dft": "Plane-wave PAW DFT in our DFT code, with a cutoff of 510 eV (around which the plane waves fade out), the single k-point (0.25, 0.25), Gaussian smearing of 0.02 eV and a dipole correction. Each gas is one molecule in a box, at the same cutoff. Structures were converged on r²SCAN+rVV10's own forces, to 0.03 eV/Å unless a doubt says otherwise, by our optimiser, in which a learned potential only chooses the next point. Each energy is then a single point with a search for lower electronic states, magnetic ones included. The values in HSE06-D3(BJ), rev-vdW-DF2 and RPBE are such single points on r²SCAN+rVV10's structures, and not those methods' own minima or saddles. RPBE has no dispersion term, so can put a state that dispersion binds, as it does a large adsorbed molecule, far too high.", "search": "Paths were searched with the potential PET-MAD (PET-MAD-S 1.6, learned from r²SCAN without spin), with D3(BJ) added. From 1 choice of reacting atoms it relaxed 95 poses with the bonds half made, tried to climb from 1 of them to saddles, and drove the bonds from 10 other starts, and found 11 paths, repeats included. 2 of the lowest paths were then tried in DFT. The record gives one that runs downhill from the gas if there is one, and otherwise the lowest, preferring those without side reactions. Each saddle has a negative curvature in DFT, and was followed down on both sides. A lower path, or another reaction altogether, may exist.", "zero_point_terms": "They are harmonic, from the vibrations of 9 atoms at and around the reacting bonds, with all the others held. Each is for r²SCAN+rVV10's own states, and needn't suit a method whose value is between others."}, "known_errors": ["This sort of step missed our check against measurements. Against 6 measured barriers to the desorption of H₂ from Si, Ge and diamond, and of HCl and HBr from Ge, with zero-point terms added and the lowest of our mechanisms for each, r²SCAN+rVV10 was off by 0.33 eV on average (15% of their mean size), and too high in 4. On the same structures the error was 0.34 eV (15%) in HSE06-D3(BJ), 0.43 eV (19%) in rev-vdW-DF2, 0.49 eV (21%) in RPBE. Of 8 differences over 0.3 eV between those cases, r²SCAN+rVV10 had the right sign in 8, and was off by 0.63 eV (39%) on average. Most of the references rest on desorption peaks with an assumed prefactor, and are uncertain by about 15%. The largest misses, on diamond, are each for one mechanism. ", "In 94 random steps of this kind, a second search with two to four times the tries found a path more than 0.1 eV lower, or one with no barrier, in 6, where barriers averaged 1.0 eV. Six slower ones hadn't ended, and neither search can find a mechanism that wasn't among its routes.", "On our structures, mostly of non-metals, VASP's single points repeated 133 of r²SCAN+rVV10's barriers to 0.008 eV on average (1% of their mean size), and 159 reaction energies to 0.012 eV (1%). A finer k-mesh moved such values by under 0.01 eV on average (under 1%), and by 0.17 eV at most.", "Energies are electronic ones, extrapolated to no smearing, with no zero-point, thermal or entropy terms and no spin–orbit coupling. They hold for this slab and coverage, and the slab's size wasn't varied for this case."], "doubts": ["Some of these results are doubtful; see the notes after them."], "reacting_bonds": {"site_and_mechanism": "the two groups join and leave", "bonds_to_form": ["Cl146–H145"], "bonds_to_break": ["Si15–H145"], "bonds_free_to_break_or_stay": ["Si11–Cl146"]}, "outcome": "One saddle was found on the path. The path's largest rise is from the surface before the step to the products apart.", "values": [{"quantity": "barrier", "definition": "The energy of the saddle less that of the surface before the step. The path itself starts 0.16 eV above the latter, and no barrier between those two was calculated.", "eV": {"r²SCAN+rVV10": 2.52, "HSE06-D3(BJ)": 2.3, "rev-vdW-DF2": 1.97, "RPBE": 1.95}, "agreement": "The slab's 3 methods with dispersion span 0.55 eV, or 22% of r²SCAN+rVV10's value.", "zero_point_term_to_add_eV": {"r²SCAN+rVV10": -0.05}}, {"quantity": "reverse barrier", "definition": "The energy of the saddle less that of the path's end.", "eV": {"r²SCAN+rVV10": 0.04, "HSE06-D3(BJ)": 0.03, "rev-vdW-DF2": 0.04, "RPBE": 0.01}, "agreement": "The slab's 3 methods with dispersion span 0.01 eV.", "zero_point_term_to_add_eV": {"r²SCAN+rVV10": 0.01}}, {"quantity": "largest rise", "definition": "Each method's own largest rise from one state to a later one, between the reactants and the products, among the states that it calculated. In r²SCAN+rVV10 it's from the surface before the step to the products apart.", "eV": {"r²SCAN+rVV10": 2.83, "HSE06-D3(BJ)": 2.67, "rev-vdW-DF2": 2.27, "RPBE": 1.99}, "agreement": "The slab's 3 methods with dispersion span 0.56 eV, or 20% of r²SCAN+rVV10's value.", "zero_point_term_to_add_eV": {"r²SCAN+rVV10": -0.08}}, {"quantity": "reaction energy", "definition": "The energy of the products apart less that of the surface before the step. It's negative where the step releases energy. The surface after is the lowest of 3 relaxed forms.", "eV": {"r²SCAN+rVV10": 2.83, "HSE06-D3(BJ)": 2.67, "rev-vdW-DF2": 2.27, "RPBE": 1.99}, "agreement": "The slab's 3 methods with dispersion agree on the sign, and span 0.56 eV, or 20% of r²SCAN+rVV10's value. RPBE, without dispersion, has the same sign as r²SCAN+rVV10.", "zero_point_term_to_add_eV": {"r²SCAN+rVV10": -0.08}}, {"quantity": "reaction energy before anything leaves", "definition": "The energy of the path's end less that of the surface before the step.", "eV": {"r²SCAN+rVV10": 2.48, "HSE06-D3(BJ)": 2.27, "rev-vdW-DF2": 1.94, "RPBE": 1.95}, "agreement": "The slab's 3 methods with dispersion agree on the sign, and span 0.54 eV, or 22% of r²SCAN+rVV10's value. RPBE, without dispersion, has the same sign as r²SCAN+rVV10.", "zero_point_term_to_add_eV": {"r²SCAN+rVV10": -0.07}}, {"quantity": "desorption energy of what leaves", "definition": "The energy of the products apart less that of the path's end. It includes the surface's relaxation afterwards, and no barrier to it was searched for.", "eV": {"r²SCAN+rVV10": 0.35, "HSE06-D3(BJ)": 0.4, "rev-vdW-DF2": 0.34, "RPBE": 0.04}, "agreement": "The slab's 3 methods with dispersion agree on the sign, and span 0.06 eV, or 17% of r²SCAN+rVV10's value. RPBE, without dispersion, has the same sign as r²SCAN+rVV10.", "zero_point_term_to_add_eV": {"r²SCAN+rVV10": -0.02}}], "rate_constants": {"about": "log₁₀ of rates in s⁻¹ over one saddle at one site, by harmonic transition-state theory. Each takes its method's energies, and r²SCAN+rVV10's quantum vibrations of the atoms that the zero-point terms cover, with those under 50 cm⁻¹ raised to that. The spread is that of the methods with dispersion. It isn't the whole error, since tunnelling, other paths, anharmonic motion and the other atoms' entropy are left out. None is given where a barrier is too low for the theory, or from a molecule that the method binds by under 3kT. They haven't been checked against measurements, and aren't rates of growth or etching.", "tables": [{"of": "From the surface before the step over the saddle. The products lie above this saddle, so the whole step can be far slower.", "rates": [{"celsius": 300, "log10_per_second": {"r²SCAN+rVV10": -8.2, "HSE06-D3(BJ)": -6.3, "rev-vdW-DF2": -3.4, "RPBE": -3.2}, "spread_in_decades": 4.8}, {"celsius": 400, "log10_per_second": {"r²SCAN+rVV10": -4.9, "HSE06-D3(BJ)": -3.3, "rev-vdW-DF2": -0.8, "RPBE": -0.7}, "spread_in_decades": 4.1}, {"celsius": 500, "log10_per_second": {"r²SCAN+rVV10": -2.5, "HSE06-D3(BJ)": -1.0, "rev-vdW-DF2": 1.1, "RPBE": 1.2}, "spread_in_decades": 3.6}]}, {"of": "Backwards from the path's end over the saddle. The molecule can desorb instead, so this doesn't rank gases by how readily they react.", "rates": [{"celsius": 300, "log10_per_second": {"r²SCAN+rVV10": 11.7, "HSE06-D3(BJ)": 11.8, "rev-vdW-DF2": 11.7, "RPBE": null}, "spread_in_decades": 0.1}, {"celsius": 400, "log10_per_second": {"r²SCAN+rVV10": 11.7, "HSE06-D3(BJ)": 11.8, "rev-vdW-DF2": 11.8, "RPBE": null}, "spread_in_decades": 0.1}, {"celsius": 500, "log10_per_second": {"r²SCAN+rVV10": 11.8, "HSE06-D3(BJ)": 11.9, "rev-vdW-DF2": 11.9, "RPBE": null}, "spread_in_decades": 0.1}]}]}, "states": {"about": "All of these are r²SCAN+rVV10's, unless a key names another method. An atom's number is its place in the cell, and a bonded neighbour is any atom within about 1.3 times the sum of the covalent radii, which at a saddle can be a mere contact. Energies count from the surface before the step, with any arriving gas far away. An imaginary wavenumber is from DFT's curvature along a direction that the optimiser's model gave, so its size is a lower limit. Stiff vibrations are the harmonic ones above 1300 cm⁻¹, of the atoms around the reacting bonds alone. Bader's charges are left out where their basins were doubtful, and on a slab with covalent bonds between like atoms, where their signs can mislead. Löwdin's are on another scale, and are too positive by the electrons that their orbitals miss, as their mean shows. Atoms' moments are Hirshfeld's. A slab's gap and edges are those of the whole thin slab at its k-points, surface states and underside included, so they aren't the material's own. Those points omit Γ, so they can overstate even the slab's gap, and serve only to compare states. Where a molecule has no bound empty level, its LUMO is a state of its box. The dipole is the whole cell's, and is positive where its positive end is on top.", "in_order": [{"state": "the surface before the step", "is": "a minimum", "energy_eV": 0.0, "lengths_Å": {"Cl146–H145": 4.01, "Si15–H145": 1.49, "Si11–Cl146": 2.08}, "stiff_vibrations_per_cm": [2171], "bonded_neighbours_Å": {"Si11": "Cl146 2.08, Si12 2.41, Ge27 2.42, Ge23 2.42", "Si15": "H145 1.49, Si16 2.40, Ge31 2.42, Ge27 2.42", "H145": "Si15 1.49", "Cl146": "Si11 2.08"}, "loewdin_charges_e": {"Si11": 0.42, "Si15": 0.22, "H145": -0.04, "Cl146": -0.23, "mean of all atoms": 0.03}, "moments_muB": {"cell": 0.0, "Si16": -0.57, "Si12": 0.56}, "gap_eV": {"r²SCAN+rVV10": 0.45, "HSE06-D3(BJ)": 0.78}, "band_edges_from_the_vacuum_eV": {"r²SCAN+rVV10": {"highest_filled": -5.18, "lowest_empty": -4.73}, "HSE06-D3(BJ)": {"highest_filled": -5.31, "lowest_empty": -4.53}}, "dipole_e_Å": -0.46}, {"state": "the path's start", "is": "a minimum", "energy_eV": 0.16, "lengths_Å": {"Cl146–H145": 4.04, "Si15–H145": 1.49, "Si11–Cl146": 2.09}}, {"state": "the saddle", "is": "a saddle", "energy_eV": 2.52, "lengths_Å": {"Cl146–H145": 1.32, "Si15–H145": 2.41, "Si11–Cl146": 3.66}, "angles_deg": {"Si15–H145–Cl146": 158, "Si11–Cl146–H145": 78}, "imaginary_wavenumber_per_cm": 25, "stiff_vibrations_per_cm": [2375], "bonded_neighbours_Å": {"Si11": "Si12 2.35, Ge27 2.40, Ge23 2.40", "Si15": "Si16 2.35, Ge31 2.45, Ge27 2.45", "H145": "Cl146 1.32", "Cl146": "H145 1.32"}, "loewdin_charges_e": {"Si11": 0.28, "Si15": -0.11, "H145": 0.22, "Cl146": -0.2, "mean of all atoms": 0.03}, "gap_eV": {"r²SCAN+rVV10": 0.48, "HSE06-D3(BJ)": 0.83}, "dipole_e_Å": -0.56}, {"state": "the path's end", "is": "a minimum", "energy_eV": 2.48, "lengths_Å": {"Cl146–H145": 1.34, "Si15–H145": 2.22, "Si11–Cl146": 5.76}, "stiff_vibrations_per_cm": [2083], "bonded_neighbours_Å": {"Si11": "Si12 2.34, Ge27 2.40, Ge23 2.40", "Si15": "Si16 2.35, Ge27 2.45, Ge31 2.45", "H145": "Cl146 1.34", "Cl146": "H145 1.34"}, "loewdin_charges_e": {"Si11": 0.26, "Si15": -0.09, "H145": 0.2, "Cl146": -0.23, "mean of all atoms": 0.03}, "gap_eV": {"r²SCAN+rVV10": 0.46, "HSE06-D3(BJ)": 0.81}, "dipole_e_Å": -0.58}, {"state": "the surface after the step", "is": "a minimum", "bonded_neighbours_Å": {"Si11": "Si12 2.34, Ge23 2.45, Ge27 2.45", "Si15": "Si16 2.34, Ge31 2.40, Ge27 2.40"}, "loewdin_charges_e": {"Si11": -0.07, "Si15": 0.26, "mean of all atoms": 0.03}, "gap_eV": {"r²SCAN+rVV10": 0.48, "HSE06-D3(BJ)": 0.82}, "band_edges_from_the_vacuum_eV": {"r²SCAN+rVV10": {"highest_filled": -5.23, "lowest_empty": -4.75}, "HSE06-D3(BJ)": {"highest_filled": -5.36, "lowest_empty": -4.54}}, "dipole_e_Å": -0.45}, {"state": "the leaving gas", "is": "a molecule of HCl", "lengths_Å": {"Cl146–H145": 1.28}, "stiff_vibrations_per_cm": [2972], "bonded_neighbours_Å": {"H145": "Cl146 1.28", "Cl146": "H145 1.28"}, "loewdin_charges_e": {"H145": 0.28, "Cl146": -0.19, "mean of all atoms": 0.05}, "homo_lumo_gap_eV": {"r²SCAN+rVV10": 7.77, "HSE06-D3(BJ)": 8.29}}]}, "structures": {"about": "Positions in Å of the reacting groups and the atoms that hold them, with the vacuum along +z. The slab is periodic in its plane, so two bonded atoms may be printed a cell apart. The minima and saddles are r²SCAN+rVV10's.", "the path's start": "Si11 8.87 7.99 15.31; Si12 11.30 8.00 15.65; Si15 8.79 11.97 15.23; Si16 11.15 11.97 14.85; Ge23 8.15 5.97 14.15; Ge27 8.10 9.95 14.10; Ge31 8.08 13.97 14.08; H145 8.47 12.01 16.69; Cl146 7.98 8.04 17.20", "the saddle": "Si11 9.03 8.01 14.87; Si12 11.26 8.01 15.60; Si15 8.73 11.97 15.53; Si16 10.98 11.99 14.85; Ge23 8.12 5.91 14.15; Ge27 8.14 10.09 14.07; Ge31 8.12 13.90 14.14; H145 7.54 10.51 17.03; Cl146 6.83 9.47 17.41", "the path's end": "Si11 9.04 8.00 14.85; Si12 11.26 8.00 15.57; Si15 8.73 12.00 15.53; Si16 10.99 12.00 14.87; Ge23 8.13 5.90 14.14; Ge27 8.12 10.10 14.12; Ge31 8.12 13.91 14.12; H145 6.89 12.01 16.77; Cl146 5.62 12.00 17.17"}, "notes_on_the_results": {"doubts": ["A further relaxation, which began with an unpaired electron on each lone dangling bond, lowered the surface before the step by 0.16 eV in r²SCAN+rVV10, and the values use that form. The way to it wasn't calculated, and any other state with two such bonds may be too high by about as much.", "At the saddle none of the step's own bonds is clearly forming or breaking: each is either well beyond a bond's length or little changed by the unstable mode, in which Cl146 moves most. So it's either a very loose saddle or that of another motion on the way, such as a group's turning. Values that rest on it are this path's, and a better path may lie lower."]}, "run_times": ["relaxations with the learned potential PET-MAD and D3(BJ) (146 atoms): 42 s on 8 vCPUs (AMD EPYC).", "r²SCAN+rVV10 relaxation in our DFT code, with the learned potential PET-MAD choosing the steps, 8 runs (144 to 148 atoms): 114 to 1,335 s each on 16 vCPUs (AMD EPYC, AMD EPYC 9755, Intel Xeon).", "r²SCAN+rVV10 single point in our DFT code, with a search for lower electronic states, 11 runs (144 to 146 atoms): 320 to 3,028 s each on 16 vCPUs (AMD EPYC, AMD EPYC 9755, Intel Xeon).", "search for the step's paths with the learned potential PET-MAD and D3(BJ) (146 atoms): 1,723 s on 16 vCPUs (AMD EPYC).", "r²SCAN+rVV10 search for saddles and their ends in our DFT code, with the learned potential PET-MAD choosing the steps (146 atoms): 5,369 s on 16 vCPUs (Intel Xeon).", "r²SCAN+rVV10 relaxation of a molecule in our DFT code, with the learned potential PET-MAD choosing the steps (2 atoms): 32 s on 8 vCPUs (AMD EPYC 9755).", "r²SCAN+rVV10 single point of a molecule in our DFT code, with a search for lower electronic states (2 atoms): 36 s on 8 vCPUs (AMD EPYC 9755).", "rev-vdW-DF2 single point of a molecule in our DFT code, with a search for lower electronic states (2 atoms): 17 s on 8 vCPUs (AMD EPYC 9755).", "RPBE single point of a molecule in our DFT code, with a search for lower electronic states (2 atoms): 8 s on 8 vCPUs (AMD EPYC 9755).", "HSE06-D3(BJ) single point of a molecule in our DFT code, with a search for lower electronic states (2 atoms): 16 s on 8 vCPUs (AMD EPYC 9755).", "rev-vdW-DF2 single point in our DFT code, with a search for lower electronic states (146 atoms): 851 s on 16 vCPUs (Intel Xeon).", "RPBE single point in our DFT code, with a search for lower electronic states (146 atoms): 598 s on 16 vCPUs (Intel Xeon).", "HSE06-D3(BJ) single point in our DFT code, with a search for lower electronic states (146 atoms): 816 s on 32 vCPUs (Intel Xeon).", "rev-vdW-DF2 single points on 3 structures in our DFT code, with a search for lower electronic states (146 atoms): 737 s on 16 vCPUs (Intel Xeon).", "RPBE single points on 3 structures in our DFT code, with a search for lower electronic states (146 atoms): 477 s on 16 vCPUs (AMD EPYC).", "a run of our DFT code that needed more memory (144 atoms): 503 s on 16 vCPUs (AMD EPYC).", "HSE06-D3(BJ) single points on 3 structures in our DFT code, with a search for lower electronic states (146 atoms): 2,647 s on 32 vCPUs (Intel Xeon).", "r²SCAN+rVV10 force constants by finite differences in our DFT code, 4 runs (144 to 146 atoms): 854 to 3,893 s each on 16 vCPUs (AMD EPYC, Intel Xeon, Intel Xeon 6975P-C).", "r²SCAN+rVV10 force constants by finite differences in our DFT code (2 atoms): 43 s on 8 vCPUs (AMD EPYC 9755)."]}